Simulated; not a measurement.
{"title": "On bare β-Ga₂O₃(010), COF₂ hands one F to one Ga atom, while the rest of it bonds to an O atom", "sort": "barrier of a ligand's transfer to an oxide", "process": "A model of a step in thermal atomic layer etching. Materials and reagents are varied systematically, so this pair needn't be a known or workable etch.", "equation": "O* + COF₂ → O–COF* + F*", "notation": "A star marks what is bound to the surface. Each gas is the one written molecule, though some would condense or form dimers, as those of Al and Ga do strongly.", "surface": "bare β-Ga₂O₃(010). The reacting atom is one of the top Ga atoms, chosen for its low coordination. It starts with 3 O as neighbours. Only paths that hand the ligand to that atom were searched.", "series": [{"series": "On oxides, COF₂ hands one F to a metal atom, while the rest of it bonds to an O atom", "what_changes": "the surface", "here": "bare β-Ga₂O₃(010)"}, {"series": "On bare β-Ga₂O₃(010), a reagent hands one F to one Ga atom, while the rest of it bonds to an O atom", "what_changes": "the reagent", "here": "COF₂"}], "method": {"slab": "The slab was cut from the bulk crystal, with 6 planes, of which the lowest 2 are held. Its back is bare and relaxed. For this record DFT relaxed all but the 40 held atoms of the slab's 120 (Ga₄₈O₇₂), in a periodic cell of 11.59 by 12.21 Å at 104° (1.37 nm²) that is 25 Å high.", "dft": "Plane-wave PAW DFT, with a cutoff of 570 eV (around which the plane waves fade out), the Γ point alone, Gaussian smearing of 0.02 eV and a dipole correction. Each gas is one molecule in a box, at the same cutoff. Structures were converged on r²SCAN+rVV10's own forces, to 0.03 eV/Å unless a doubt says otherwise, by our optimiser, in which a learned potential only chooses the next point. Each energy is then a single point with a search for lower electronic states, magnetic ones included. The values in HSE06-D3(BJ), rev-vdW-DF2, RPBE and ωB97M-V are such single points on r²SCAN+rVV10's structures, and not those methods' own minima or saddles. RPBE has no dispersion term, so can put a state that dispersion binds, as it does a large adsorbed molecule, far too high.", "search": "Paths were searched with the potential PET-MAD (PET-MAD-S 1.6, learned from r²SCAN without spin), with D3(BJ) added. From 16 choices of reacting atoms it relaxed 273 poses with the bonds half made, tried to climb from 35 of them to saddles, and drove the bonds from 20 other starts, and found 23 paths, repeats included. The choices were of these sorts: C goes to a bridging O of the same Ga atom; C goes to a bridging O that isn't bonded to that Ga atom. One of the lowest paths was then tried in DFT. A lower path, or another reaction altogether, may exist. Any barrier between the gas and the path's start wasn't searched for in DFT.", "zero_point_terms": "They are harmonic, from the vibrations of 9 atoms at and around the reacting bonds, with all the others held."}, "known_errors": ["This sort of step hasn't been checked against measurements on surfaces.", "A search with twice the effort and another seed led DFT to a highest saddle or a product over 0.1 eV lower in 8 of 28 repeated cases (by up to 1.19 eV), and to another sort of outcome in 3. On bare oxides alone, it found a lower one in 4 of 7. A finer k-mesh changed 14 cases' energies by 0.003 eV on average (0.4% of their mean size), and by at most 0.01.", "Molecules and crystals passed our check of the changes between like cases, against measured or tabulated enthalpies, which include the vibrations that these energies lack. r²SCAN+rVV10's mean errors, with their shares of the enthalpies' mean size, were 0.17 eV (5%) for 19 sublimations of halides, 0.10 eV (9%) for 13 gaseous dimers and adducts, 0.31 eV (33%) for 9 gas reactions that each exchange two to four F for Cl (half of it from InF₃ alone) and 0.33 eV (35%) for 4 reactions that form gaseous acetylacetonates. In the first two groups its values mostly lie above the enthalpies. On r²SCAN+rVV10's structures the four shares were 4, 8, 50 and 52% in HSE06-D3(BJ); 11, 10, 39 and 46% in rev-vdW-DF2; 43, 42, 41 and 53% in RPBE; 4, 5, 35 and 24% in ωB97M-V.", "Energies are electronic ones, extrapolated to no smearing, with no zero-point, thermal or entropy terms and no spin–orbit coupling. They hold for this slab and coverage, and the slab's size wasn't varied for this case.", "Products in which the halogen has also taken the site of one of the surface's O weren't sought, so the series leave out the few that turned up. "], "reacting_bonds": {"site_and_mechanism": "C goes to a bridging O of the same Ga atom", "bonds_to_form": ["F124–Ga104", "C121–O111"], "bonds_to_break": ["C121–F124"], "bonds_free_to_break_or_stay": ["O111–Ga104"]}, "outcome": "No barrier was found along this path. DFT followed it downhill to the reacted state. It starts 0.29 eV below the reactants apart, with the gas's nearest atom 3.1 Å from one of the surface's. The gas can also stay whole, as the adsorbed complex, and the barrier from that is unknown.", "values": [{"quantity": "barrier from the path's start to its end", "definition": "No saddle was found, in r²SCAN+rVV10. The other methods didn't test that.", "eV": {"r²SCAN+rVV10": 0.0}}, {"quantity": "adsorption energy", "definition": "The energy of the adsorbed complex less that of the reactants apart. It's negative where the gas binds, before it reacts. Only places near the reacting sites were searched.", "eV": {"r²SCAN+rVV10": -0.9, "HSE06-D3(BJ)": -0.71, "rev-vdW-DF2": -0.62, "RPBE": 0.02, "ωB97M-V": -0.85}, "agreement": "The slab's 4 methods with dispersion agree on the sign, and span 0.28 eV, or 31% of r²SCAN+rVV10's value.", "zero_point_term_to_add_eV": {"r²SCAN+rVV10": 0.04}}, {"quantity": "reaction energy", "definition": "The energy of the path's end less that of the reactants apart. It's negative where the step releases energy. The product is the minimum in which this path ends, and may not be the lowest.", "eV": {"r²SCAN+rVV10": -3.65, "HSE06-D3(BJ)": -3.57, "rev-vdW-DF2": -3.15, "RPBE": -2.58, "ωB97M-V": -3.65}, "agreement": "The slab's 4 methods with dispersion agree on the sign, and span 0.50 eV, or 14% of r²SCAN+rVV10's value. RPBE, without dispersion, has the same sign as r²SCAN+rVV10.", "zero_point_term_to_add_eV": {"r²SCAN+rVV10": 0.05}}], "notes": ["A separate search over sites and conformers found no product of this equation alone that lies more than 0.05 eV below this path's."], "states": {"about": "All of these are r²SCAN+rVV10's, unless a key names another method. An atom's number is its place in the cell, and a bonded neighbour is any atom within about 1.3 times the sum of the covalent radii, which at a saddle can be a mere contact. Energies count from the surface before the step, with any arriving gas far away. Stiff vibrations are the harmonic ones above 1300 cm⁻¹, of the atoms around the reacting bonds alone. A slab's gap and edges are those of the whole thin slab at its k-points, surface states and underside included, so they aren't the material's own. Where a molecule has no bound empty level, its LUMO is a state of its box. The dipole is the whole cell's, and is positive where its positive end is on top.", "in_order": [{"state": "the surface before the step", "is": "a minimum", "lengths_Å": {"O111–Ga104": 1.73}, "bonded_neighbours_Å": {"Ga104": "O111 1.73, O116 1.79, O98 1.83", "O111": "Ga104 1.73, Ga85 1.85"}, "bader_charges_e": {"Ga104": 1.85, "O111": -1.24}, "gap_eV": {"r²SCAN+rVV10": 1.92, "HSE06-D3(BJ)": 3.11}, "band_edges_from_the_vacuum_eV": {"r²SCAN+rVV10": {"highest_filled": -6.41, "lowest_empty": -4.48}, "HSE06-D3(BJ)": {"highest_filled": -7.19, "lowest_empty": -4.08}}, "dipole_e_Å": 0.0}, {"state": "the arriving gas", "is": "a molecule of COF₂", "lengths_Å": {"C121–F124": 1.32}, "stiff_vibrations_per_cm": [1958], "bonded_neighbours_Å": {"C121": "O122 1.17, F124 1.32, F123 1.32", "F124": "C121 1.32"}, "bader_charges_e": {"C121": 2.49, "F124": -0.65}, "homo_lumo_gap_eV": {"r²SCAN+rVV10": 7.52, "HSE06-D3(BJ)": 9.08}}, {"state": "the adsorbed complex", "is": "a minimum off the path, the lowest that was found with the gas whole, which may lie at another site", "energy_eV": -0.9, "lengths_Å": {"C121–F124": 1.31, "O122–Ga102": 2.08, "F124–Ga104": 2.63}, "stiff_vibrations_per_cm": [1318, 1857], "bonded_neighbours_Å": {"Ga102": "O109 1.74, O114 1.82, O100 1.85, O122 2.08", "Ga104": "O111 1.73, O116 1.81, O98 1.84", "C121": "O122 1.19, F123 1.28, F124 1.31", "O122": "C121 1.19, Ga102 2.08", "F124": "C121 1.31"}, "bader_charges_e": {"Ga102": 1.93, "Ga104": 1.86, "C121": 2.56, "O122": -1.24, "F124": -0.66, "sum over the atoms from the gas": 0.02}, "gap_eV": {"r²SCAN+rVV10": 1.95, "HSE06-D3(BJ)": 3.14}, "dipole_e_Å": 0.37, "other_bonds_since_the_reactants": "Ga102–O122 formed"}, {"state": "the path's start", "is": "no minimum, but the point from which DFT's free relaxation began, as the potential's search placed it", "energy_eV": -0.29, "lengths_Å": {"F124–Ga104": 3.54, "C121–O111": 3.11, "C121–F124": 1.32, "O111–Ga104": 1.73}}, {"state": "the path's end", "is": "a minimum", "energy_eV": -3.65, "lengths_Å": {"F124–Ga104": 1.86, "C121–O111": 1.26, "C121–F124": 3.94, "O111–Ga104": 1.9}, "stiff_vibrations_per_cm": [1406, 1695], "bonded_neighbours_Å": {"Ga104": "O116 1.79, O98 1.81, O111 1.90, F124 1.86", "O111": "C121 1.26, Ga104 1.90", "C121": "O122 1.24, O111 1.26, F123 1.32", "F124": "Ga104 1.86, Ga102 1.97"}, "bader_charges_e": {"Ga104": 2.03, "O111": -1.31, "C121": 2.49, "F124": -0.74, "sum over the atoms from the gas": -0.16}, "gap_eV": {"r²SCAN+rVV10": 1.91, "HSE06-D3(BJ)": 3.1}, "dipole_e_Å": 0.01, "other_bonds_since_the_reactants": "Ga101–O122 and Ga102–F124 formed, and Ga85–O111 parted"}]}, "structures": {"about": "Positions in Å of the reacting groups and the atoms that hold them, with the vacuum along +z. The minima and saddles are r²SCAN+rVV10's. The slab is periodic in its plane, so two bonded atoms may be printed a cell apart.", "the path's start": "Ga85 1.57 9.98 12.35; O98 4.44 11.78 12.23; Ga101 1.48 13.28 13.47; Ga102 7.27 13.31 13.43; Ga104 4.31 10.42 13.45; O111 2.69 9.92 13.83; O116 5.85 9.56 13.77; C121 2.43 10.21 16.92; O122 2.06 11.31 16.74; F123 1.68 9.18 17.23; F124 3.68 9.79 16.87", "the path's end": "Ga85 1.37 9.99 12.08; O98 4.34 11.82 12.30; Ga101 1.46 13.10 13.66; Ga102 7.13 13.08 13.68; Ga104 4.85 10.98 13.82; O111 3.28 10.59 14.81; O116 5.88 9.53 13.71; C121 2.26 10.98 15.43; O122 1.46 11.88 15.19; F123 2.00 10.27 16.52; F124 6.04 11.95 14.86"}, "run_times": ["search for a molecule's low forms with the learned potential OrbMol-v2 (4 atoms): 11 s on 8 vCPUs (AMD EPYC).", "search for the step's paths with the learned potential PET-MAD and D3(BJ) (124 atoms): 2,717 s on 16 vCPUs (Intel Xeon).", "r²SCAN+rVV10 relaxation, with the learned potential PET-MAD choosing the steps, 7 runs (120 to 124 atoms): 57 to 143 s each on 16 vCPUs (AMD EPYC, Intel Xeon).", "r²SCAN+rVV10 single point, with a search for lower electronic states, 9 runs (120 to 124 atoms): 81 to 202 s each on 16 vCPUs (AMD EPYC, AMD EPYC 9755, Intel Xeon, Intel Xeon 6975P-C).", "r²SCAN+rVV10 relaxation of a molecule in the DFT code, with the learned potential PET-MAD choosing the steps (4 atoms): 28 s on 8 vCPUs (Intel Xeon).", "r²SCAN+rVV10 single point of a molecule in the DFT code, with a search for lower electronic states (4 atoms): 18 s on 8 vCPUs (AMD EPYC).", "r²SCAN+rVV10 search for saddles and their ends in the DFT code, with the learned potential PET-MAD choosing the steps (124 atoms): 336 s on 16 vCPUs (AMD EPYC).", "search for the lowest product with the learned potential PET-MAD and D3(BJ) (124 atoms): 419 s on 16 vCPUs (Intel Xeon).", "rev-vdW-DF2 single point of a molecule in the DFT code, with a search for lower electronic states (4 atoms): 18 s on 8 vCPUs (Intel Xeon).", "RPBE single point of a molecule in the DFT code, with a search for lower electronic states (4 atoms): 13 s on 8 vCPUs (AMD EPYC).", "HSE06-D3(BJ) single point of a molecule in the DFT code, with a search for lower electronic states (4 atoms): 25 s on 8 vCPUs (AMD EPYC).", "ωB97M-V single point of a molecule in the DFT code, with a search for lower electronic states (4 atoms): 54 s on 8 vCPUs (Intel Xeon).", "rev-vdW-DF2 single point, with a search for lower electronic states (120 atoms): 95 s on 16 vCPUs (Intel Xeon).", "RPBE single point, with a search for lower electronic states (120 atoms): 37 s on 16 vCPUs (AMD EPYC).", "HSE06-D3(BJ) single point, with a search for lower electronic states (120 atoms): 17 s on one H200.", "ωB97M-V single point, with a search for lower electronic states (120 atoms): 31 s on one H200.", "rev-vdW-DF2 single points on 2 structures in the DFT code, with a search for lower electronic states (124 atoms): 161 s on 16 vCPUs (Intel Xeon 6975P-C).", "RPBE single points on 2 structures in the DFT code, with a search for lower electronic states (124 atoms): 237 s on 16 vCPUs (Intel Xeon).", "HSE06-D3(BJ) single points on 2 structures in the DFT code, with a search for lower electronic states (124 atoms): 31 s on one H100.", "ωB97M-V single points on 2 structures in the DFT code, with a search for lower electronic states (124 atoms): 57 s on one H100.", "r²SCAN+rVV10 force constants by finite differences in the DFT code, 3 runs (120 to 124 atoms): 358 to 965 s each on 16 vCPUs (AMD EPYC, AMD EPYC 9755).", "r²SCAN+rVV10 force constants by finite differences in the DFT code (4 atoms): 86 s on 8 vCPUs (Intel Xeon)."]}